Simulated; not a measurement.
{"step": "cyclo[C(CHCH)CHCHCHCHCH]* → cyclo[C(CHC)CHCHCHCHCH]* + H*", "face": "Ru(10-15)", "about": "Part of a network of reactions for the thermal atomic layer deposition of Ru on itself. The slab was cut from the crystal at rev-vdW-DF2's lattice (a = 2.711, c = 4.276 Å), and is 7.2 Å thick, with its lowest 50% of atoms held. It has narrow (0001) terraces, between steps of both close-packed sorts. In rev-vdW-DF2's tests of this slab with Cl, CO and an adatom, a finer k-mesh than the energies' moved an energy of adsorption by up to 0.01 eV (0.6%), a wider cell (where the site was the same) by 0.01 eV (0.6%), and more held layers by 0.13 eV (7.0%), where the percentages are of those energies' mean size.", "method": "Plane-wave PAW DFT in our DFT code. rev-vdW-DF2 made the structures and vibrations, from starts that learned potentials proposed, and r²SCAN+rVV10, optB88-vdW and RPBE are single points on those structures. optB88-vdW is close kin to rev-vdW-DF2, so their agreement shows little, and RPBE has no dispersion, so it binds large fragments too weakly. A star marks what is adsorbed. Each fragment is alone in its cell on a clean face, where a film that grows is crowded and rough. Energies are electronic, with no zero-point energy unless they say so. The slab is Ru80, with its lowest 40 atoms held, in a cell of 1.35 nm² by 22.5 Å, with a dipole correction. Its k-mesh is 2×2 shifted for structures and 3×3 for energies, which are extrapolated from a Gaussian smearing of 0.2 eV. Each energy had a search for lower electronic states. rev-vdW-DF2's also tested for a magnet, and the other methods have spin only where it found one. Wavenumbers are with the slab held still, so by the reduced mass the stretch of a bond to one of its atoms is too low, by up to about half where that atom is much the lighter. Reactants and products are each at their lowest found, and apart, from runs that aren't among those timed here. Atoms count as bonded within 1.22 times the sum of their covalent radii plus 0.1 Å, and hollows of different stacking aren't told apart.", "search": "The learned potential PET-MAD began 18 scans and 40 guesses with the bonds half made, and refined the lowest, which it also tried at 24 other places. Another learned potential climbed from 32 copies of the lowest tops. DFT tried 4 of the lowest paths, and a lower one may exist. Moves between sites and conformers are taken to be faster than the step. One calculator jumped between all these structures, which is the likely cause of any warning on its trajectory's energy.", "known_errors": ["Against 15 barriers of small molecules on Ru, Rh, Ir and NiAl, derived from measurements (three are those of functionals that match molecular beams, one of them RPBE), the mean absolute error was 0.41 eV (46% of the mean size) in rev-vdW-DF2, 0.50 (55%) in r²SCAN+rVV10, 0.35 (39%) in optB88-vdW and 0.16 (18%) in RPBE. On average rev-vdW-DF2 put the 7 from the gas 0.56 eV (77%) too low, the 5 splittings on the surface 0.29 eV (31%) too low and the 3 recombinations 0.28 eV (22%) too high. In rev-vdW-DF2, 29 differences between them of over 0.2 eV (0.87 on average) were 58% off, and 86% had the right sign. So rev-vdW-DF2 missed our pass mark (0.2 eV and 25%, with differences under 50% off and 85% right in sign). RPBE met it. Trends between faces are barely tested. No measured case had a halogen, a precursor or a large ligand, or was on Mo or a silicide.", "A random 162 steps were searched again on PET-MAD alone, about three times as hard and from another seed. In rev-vdW-DF2 its top was over 0.1 eV lower (about 14% of a typical barrier) in 24, and that much higher in 11. Only 10 of the lower ones were converged saddles that lead to the products, and those were at most 0.5 eV lower.", "As a test of the program alone, VASP made r²SCAN+rVV10 single points on the same structures for 1099 steps of smaller fragments without spin. Its barriers differed from our DFT code's by a mean 0.004 eV (0.6% of their mean size), and by at most 0.03."], "outcome": "The top is a saddle that was converged on DFT's forces, with a negative curvature along its mode. DFT relaxations from its two sides gave the structures before and after it. Those could stop at 0.05 eV/Å, so either may be a shelf and no true minimum.", "top_above_the_reactants_eV": {"rev-vdW-DF2": 0.38, "r²SCAN+rVV10": 0.42, "optB88-vdW": 0.46, "RPBE": 0.53, "range": "0.15 eV, 34% of their mean size (0.08 eV without RPBE)"}, "reaction_energy_eV": {"rev-vdW-DF2": -0.49, "r²SCAN+rVV10": -0.52, "optB88-vdW": -0.43, "RPBE": -0.37, "range": "0.15 eV, 33% of their mean size (0.09 eV without RPBE)", "signs": "agree"}, "rates": {"about": "By transition-state theory, at kT/h over the highest in free energy of the top and the two sides, with no tunnelling, diffusion or count of equivalent paths. Where two fragments meet, a constant is per site, and is to be multiplied by both coverages. The adsorbate's atoms vibrate harmonically on a rigid slab, with imaginary modes and those under 50 cm⁻¹ raised to that, which understates the entropy of what is loosely bound.", "°C": [200, 300, 400], "forward": {"rev-vdW-DF2_zero_point_change_to_the_top_eV": -0.15, "rev-vdW-DF2_prefactor_over_the_top_at_300_°C_per_s": "2.1e+13", "log10_rate_constant_per_s": {"rev-vdW-DF2": [10.7, 11.3, 11.7], "r²SCAN+rVV10": [10.4, 11.0, 11.4], "optB88-vdW": [9.9, 10.6, 11.1], "RPBE": [9.2, 10.0, 10.6], "range": [1.5, 1.3, 1.1], "range_without_RPBE": [0.8, 0.7, 0.6]}}, "backward": {"rev-vdW-DF2_zero_point_change_to_the_top_eV": -0.03, "rev-vdW-DF2_prefactor_over_the_top_at_300_°C_per_s": "1.1e+13", "log10_rate_constant_per_s": {"rev-vdW-DF2": [4.0, 5.6, 6.7], "r²SCAN+rVV10": [3.3, 5.0, 6.3], "optB88-vdW": [3.8, 5.5, 6.6], "RPBE": [3.7, 5.4, 6.5], "range": [0.7, 0.6, 0.4], "range_without_RPBE": [0.7, 0.6, 0.4]}}}, "in_rev-vdW-DF2": {"apart": {"cyclo[C(CHCH)CHCHCHCHCH]*": "C to 3 Ru; C to 1 Ru (×6)", "cyclo[C(CHC)CHCHCHCHCH]*": "C to 4 Ru; C to 1 Ru (×7)", "H*": "H to 2 Ru"}, "along_the_path": {"before": {"eV_against_the_top_on_the_structures_mesh": -0.17, "parting_C1–H2_Å": 1.23, "bonded": "C to 3 Ru; H to 1 Ru; C to 1 Ru (×7)"}, "top": {"eV_against_the_top_on_the_structures_mesh": 0.0, "parting_C1–H2_Å": 1.5, "bonded": "C to 4 Ru; H to 1 Ru; C to 1 Ru (×7)"}, "after": {"eV_against_the_top_on_the_structures_mesh": -0.89, "parting_C1–H2_Å": 3.23, "bonded": "C to 4 Ru; H to 2 Ru; C to 1 Ru (×7)"}}, "at_the_top": {"bonds_to_the_slab_Å": {"C1–Ru(s)": [2.18, 2.22, 2.26, 2.33], "H2–Ru(s)": [1.69], "C3–Ru(s)": [2.21], "C5–Ru(s)": [2.36], "C6–Ru(s)": [2.18], "C8–Ru(s)": [2.46], "C10–Ru(s)": [2.24], "C12–Ru(s)": [2.23], "C14–Ru(s)": [2.29]}, "own_bonds_Å": {"C1–C3": 1.5, "C3–C5": 1.46, "C5–C6": 1.46, "C6–C8": 1.43, "C8–C10": 1.43, "C10–C12": 1.45, "C5–C14": 1.47, "C12–C14": 1.43}, "bader_charge_e": -0.95, "bader_charges_e": {"C1": -0.49, "C3": -0.1, "C5": -0.07, "C6": -0.12, "C8": -0.09, "C10": -0.12, "C12": -0.1, "C14": -0.11}, "work_function_eV": {"clean": 4.87, "with_it": 4.31}, "d_band_centre_of_the_bonded_atoms_when_clean_eV": -1.44, "largest_move_of_a_slab_atom_Å": 0.13, "wavenumbers_cm-1": "709i 83 114 175 266 273 289 337 356 381 430 461 477 535 561 607 623 701 750 765 788 819 844 878 915 957 977 1015 1100 1112 1146 1232 1277 1320 1352 1376 1401 1432 1730 3003 3013 3026 3027 3041 3066", "structure_Å": "C1 0.00 0.00 0.23; H2 0.89 -0.72 1.19; C3 -1.28 0.02 1.00; H4 -1.52 0.93 1.56; C5 -2.07 -1.16 1.32; C6 -1.53 -2.51 1.23; H7 -0.44 -2.61 1.22; C8 -2.31 -3.65 1.58; H9 -1.78 -4.59 1.75; C10 -3.68 -3.54 2.00; H11 -4.11 -4.35 2.60; C12 -4.22 -2.20 2.14; H13 -5.13 -2.08 2.73; C14 -3.44 -1.04 1.84; H15 -3.74 -0.08 2.26; Ru(s) -0.60 1.42 -1.52; Ru(s) -0.30 -1.27 -1.52; Ru(s) 1.55 1.61 -0.12; Ru(s) 1.94 -1.01 -0.11; Ru(s) -2.64 -0.14 -0.74; Ru(s) -2.34 -2.88 -0.75; Ru(s) -4.37 -4.40 0.04; Ru(s) -4.72 -1.67 0.04"}}, "run_times": ["a search for a fragment's poses with the learned potential PET-MAD (95 atoms): 871 s on 16 vCPUs (Intel Xeon).", "a search for a step's saddles with the learned potential PET-MAD (95 atoms): 1,386 s on 16 vCPUs (Intel Xeon).", "rev-vdW-DF2 search for a saddle and its ends in our DFT code, with the learned potential PET-MAD choosing the steps, 2 runs (95 atoms): 604 to 1,367 s each on 16 vCPUs (AMD EPYC, Intel Xeon).", "rev-vdW-DF2 relaxation of a slab in our DFT code (80 atoms): 45 s on 16 vCPUs (AMD EPYC).", "rev-vdW-DF2 single point on a slab in our DFT code, with a search for lower electronic states, 3 runs (80 to 95 atoms): 29 to 407 s each on 16 vCPUs (AMD EPYC).", "r²SCAN+rVV10 single point on a slab in our DFT code, with a search for lower electronic states, 2 runs (80 to 95 atoms): 156 to 553 s each on 16 vCPUs (AMD EPYC, Intel Xeon).", "optB88-vdW single point on a slab in our DFT code, with a search for lower electronic states, 2 runs (80 to 95 atoms): 54 to 154 s each on 16 vCPUs (AMD EPYC, Intel Xeon).", "RPBE single point on a slab in our DFT code, with a search for lower electronic states, 2 runs (80 to 95 atoms): 37 to 67 s each on 16 vCPUs (AMD EPYC).", "searches for saddles and their ends with a learned potential, and not DFT (95 atoms): 20 s on one shared H100.", "rev-vdW-DF2 force constants of an adsorbate by finite differences in our DFT code, 3 runs (95 atoms): 660 to 2,203 s each on 16 vCPUs (AMD EPYC, Intel Xeon)."]}